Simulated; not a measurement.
{"fragment": "Ru(OH)", "formula": "RuHO", "face": "RuAl(100)", "about": "Part of a network of reactions for the thermal atomic layer deposition of RuAl on itself. The slab was cut from the crystal at rev-vdW-DF2's lattice (a = 2.993 Å), and is 8.8 Å thick, with its lowest 57% of atoms held and Al outermost. In rev-vdW-DF2 it had the lowest surface energy of 8 endings of 5 low-index faces that aren't polar, each in its smallest cell, at chemical potentials midway between those of the film's equilibria with its two neighbouring solids. In rev-vdW-DF2's tests of this slab with Cl, CO and an adatom, a finer k-mesh than the energies' moved an energy of adsorption by up to 0.02 eV (0.9%), a wider cell (where the site was the same) by 0.02 eV (0.9%), and more held layers by 0.02 eV (1.2%), where the percentages are of those energies' mean size.", "method": "Plane-wave PAW DFT. rev-vdW-DF2 made the structures and vibrations, from starts that learned potentials proposed, and r²SCAN+rVV10, optB88-vdW and RPBE are single points on those structures. optB88-vdW is close kin to rev-vdW-DF2, so their agreement shows little, and RPBE has no dispersion, so it binds large fragments too weakly. A star marks what is adsorbed. Each fragment is alone in its cell on a clean face, where a film that grows is crowded and rough. Energies are electronic, with no zero-point energy unless they say so. The slab is Al48Ru36, with its lowest 48 atoms held, in a cell of 1.07 nm² by 25 Å, with a dipole correction. Its k-mesh is 2×2 shifted for structures and 3×3 for energies, which are extrapolated from a Gaussian smearing of 0.2 eV. Each energy had a search for lower electronic states. rev-vdW-DF2's also tested for a magnet, and the other methods have spin only where it found one. Free molecules and solids were relaxed in rev-vdW-DF2 too, in cells and meshes of their own, and each method has one cutoff for them and the slab. Atoms count as bonded within 1.22 times the sum of their covalent radii plus 0.1 Å, and hollows of different stacking aren't told apart. Wavenumbers are with the slab held still, so by the reduced mass the stretch of a bond to one of its atoms is too low, by up to about half where that atom is much the lighter.", "search": "The learned potential PET-MAD relaxed 40 starts, which were made by docking it at random sites. It then tried 16 changes to the lowest. Another learned potential relaxed 96 more starts. DFT relaxed 2 of the proposed structures.", "known_errors": ["Against 9 binding energies of H, O and small molecules on Ru, Rh and Ir, derived from measurements, the mean absolute error was 0.33 eV (29% of the mean size) in rev-vdW-DF2, 0.49 (43%) in r²SCAN+rVV10, 0.33 (29%) in optB88-vdW and 0.29 (25%) in RPBE. In rev-vdW-DF2, all of them were too strong. RPBE's error is mostly that of NH₃ and two alkanes, which it binds too weakly or not at all. In rev-vdW-DF2, 7 differences between them of over 0.2 eV (0.61 on average) were 25% off, and 100% had the right sign. So rev-vdW-DF2 missed our pass mark (0.2 eV and 25%, with differences under 50% off and 85% right in sign). Trends between faces are barely tested. No measured case had a halogen, a precursor or a large ligand, or was on Mo or a compound.", "In all 26 whole reactions that were checked against tabulated enthalpies (of metal halides, carbonyls and RuO₄), all four methods put the way from the gaseous precursor to the film too far uphill, by a mean 1.6 to 1.9 eV a molecule (47% to 57% of the mean size). Their spread doesn't show this error, and how it's shared among the steps is unknown.", "A random 75 early fragments were searched again, about three times as hard and from another seed. In rev-vdW-DF2 that found a state over 0.1 eV lower (3% of a mean formation energy) in 6 of them, by at most 0.8 eV. The larger ones among them had had about 50 to 65 starts on PET-MAD, where later ones have 112."], "formation_energy_eV": {"reaction": "Ru(solid) + H2O(g) → Ru(OH)* + 0.5 H2(g)", "rev-vdW-DF2": 0.63, "r²SCAN+rVV10": 0.92, "optB88-vdW": 0.43, "RPBE": 0.41, "range": "0.51 eV, 85% of their mean size (0.49 eV without RPBE)", "signs": "agree"}, "in_rev-vdW-DF2": {"bonded": "Ru to 4 Al and 1 Ru", "bonds_to_the_slab_Å": {"Ru1–Al(s)": [2.47, 2.47, 2.48, 2.48], "Ru1–Ru(s)": [3.07]}, "own_bonds_Å": {"Ru1–O2": 1.91, "O2–H3": 0.97}, "bader_charge_e": -2.14, "bader_charges_e": {"Ru1": -1.62, "O2": -1.05, "H3": 0.53}, "work_function_eV": {"clean": 3.36, "with_it": 4.29}, "d_band_centre_of_the_bonded_atoms_when_clean_eV": -1.24, "largest_move_of_a_slab_atom_Å": 0.21, "wavenumbers_cm-1": "63 71 80 158 168 182 569 599 3668", "poses_and_their_eV_above_it_on_the_structures_mesh": [["Ru to 4 Al and 1 Ru", 0.0], ["Ru to 4 Al and 1 Ru; O to 1 Al", 0.04]], "structure_Å": "Ru1 0.00 0.00 1.63; O2 -0.02 0.02 3.54; H3 0.73 -0.39 4.00; Ru(s) 0.00 0.00 -1.44; Al(s) -1.95 -0.40 0.14; Al(s) 0.39 -1.95 0.16; Al(s) -0.38 1.95 0.14; Al(s) 1.95 0.39 0.16"}, "run_times": ["a search for a fragment's poses with the learned potential PET-MAD (87 atoms): 122 s on 16 vCPUs (AMD EPYC).", "relaxations with a learned potential, and not DFT (87 atoms): 14 s on one shared H100.", "rev-vdW-DF2 relaxation of a slab, 3 runs (84 to 87 atoms): 28 to 141 s each on 16 vCPUs (AMD EPYC).", "rev-vdW-DF2 single point on a slab, with a search for lower electronic states, 4 runs (84 to 87 atoms): 19 to 310 s each on 16 vCPUs (AMD EPYC).", "r²SCAN+rVV10 single point on a slab, with a search for lower electronic states, 2 runs (84 to 87 atoms): 89 to 162 s each on 16 vCPUs (AMD EPYC).", "optB88-vdW single point on a slab, with a search for lower electronic states, 2 runs (84 to 87 atoms): 42 to 55 s each on 16 vCPUs (AMD EPYC).", "RPBE single point on a slab, with a search for lower electronic states, 2 runs (84 to 87 atoms): 21 to 44 s each on 16 vCPUs (AMD EPYC).", "rev-vdW-DF2 force constants of an adsorbate by finite differences in the DFT code (87 atoms): 254 s on 16 vCPUs (AMD EPYC)."]}